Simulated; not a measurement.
{"formula": "Cu2In2TeS3", "space_group": "C2", "property": "point defect", "of": {"defect": "Sn on In's site"}, "method": {"name": "HSE06 supercell at one k-point, with the atoms held where r²SCAN left them after a search in PBEsol, and corrected for its size", "program": "VASP 6.6.1, with our DFT code for the band gap and the permittivities, our DFT code for the step to the valence-band top, and pydefect 0.10.1 for the correction", "known_error": "Twenty donors' levels were 0.13 eV from measured ones on average, but the eight deeper than 0.1 eV were 0.3 off and the worst 1.2. Any check of this hybrid's levels against measurement, here or in the notes, used r²SCAN's step from the supercell's highest filled level to the valence-band top. None was repeated with the hybrid's own step, which is used here. That step is calculated in our DFT code, and is taken to be the same in VASP."}, "notes": ["Charges from +1 to −1 were calculated, in a supercell of 48 atoms whose images lie 10.7 Å apart. There, at one mean-value k-point, away from Γ, VASP relaxed nine defect structures with PBEsol, and then, with r²SCAN, the best at each charge that the defect held. A relaxation stops, often at its first step in the second functional, once it is predicted to gain under 4 meV more in the first or 8 meV in the second, and that gain is counted. One that runs out of steps may have up to 50 meV left. The size correction (after Kumagai and Oba) uses a static permittivity of 11.4 to 12.5 by axis, from our DFT code's perturbation theory with r²SCAN. That functional gives this crystal a direct gap of only 0.34 eV, so the permittivity is a rough one, from a coarse k-mesh that avoids the points of high symmetry.", "Only the nearest neighbours are listed, so longer bonds may be left out.", "The remaining notes are on the crystal's structure and ground state.", "r²SCAN puts Cu's and Ag's filled d levels too high, so such a compound's gap is typically 0.6 to 1.1 eV too narrow, and can close."], "caution": "Some of these results are doubtful; see the notes after them.", "values": {"host_band_gap_eV": 1.04, "stable_charges": [1, -1], "further_charges_may_be_stable": true, "transition_levels": [{"charges": "+1/-1", "above_valence_band_eV": 0.89, "below_conduction_band_eV": 0.15}]}, "structure": {"cell": {"a": 12.778, "b": 5.715, "c": 5.678, "beta": 116.22}, "sites": [["Cu", "4c", 0.1382, 0, 0.415], ["In", "4c", 0.1297, 0.4597, 0.8648], ["Te", "2a", 0, 0.7695, 0], ["S", "2b", 0, 0.1974, 0.5], ["S", "4c", 0.2498, 0.7282, 0.7255]], "relaxed_in": "r²SCAN", "starting_structure": "a calculated one from the Open Quantum Materials Database"}, "ground_state": {"method": "r²SCAN", "program": "our DFT code", "energy_above_hull_meV_per_atom": 29, "magnetic_order": "none"}, "notes_on_the_results": {"notes": ["VASP then ran HSE06 on three of the defect's structures and on the perfect cell, with the atoms held. Those are the states that were stable in r²SCAN or might become so, and the hybrid hasn't tested any other charge. The valence-band top is the perfect cell's highest level, moved by HSE06's own step from its k-point to the true top, and the gap of 1.0 eV is HSE06's by our DFT code. These values leave out spin–orbit coupling, which narrows the ground state's gap by 0.02 eV. The step from the perfect cell's highest filled level to the valence-band top is 0.14 eV, by two HSE06 runs in our DFT code on r²SCAN's structures: the perfect supercell at its one k-point, and the crystal's own cell on a k-mesh. Having only one k-point shifts that level, usually downwards through the exact exchange, and counting the step from it cancels that error.", "As the Fermi level rises through the gap, the defect's charge goes from +1 to −1. (+1/−1) lies 0.89 eV above the valence-band top and 0.15 eV below the conduction-band bottom. It takes more than one electron at once, but there the charge 0 lies 0.00 eV higher, so near that a negative U isn't shown.", "Counting from the valence-band top, the study from r²SCAN's energies, in the same gap, has (+1/0) at 0.85 eV; (0/−1) at 0.99 eV.", "At a charge of +1, it has 3 S at 2.48 to 2.52 Å and 1 Te at 2.76 Å, where In had 3 S at 2.50 to 2.53 Å and 1 Te at 2.76 Å. At a charge of −1, it has 3 S at 2.71 to 2.76 Å, 1 Cu at 3.00 Å and 1 Te at 3.03 Å, where In had 3 S at 2.50 to 2.53 Å and 1 Te at 2.76 Å, and lies 0.7 Å off the site.", "Not every starting structure settled in the search for a distortion that traps an electron at a charge of +1, so a lower state at a charge of 0 may have been missed."]}, "run_times": {"this_property": ["Our DFT code, r²SCAN single point (8 atoms, 48 k-points): 7 s on 4 vCPUs (Intel Xeon 6975P-C).", "Our DFT code, HSE06 single point (8 atoms, 75 k-points): 71 s on 16 vCPUs (AMD EPYC).", "Our DFT code, r²SCAN single point with band energies (8 atoms, 5×5×5 k-mesh, bands at 4 k-points): 12 s on 4 vCPUs (AMD EPYC).", "Our DFT code, r²SCAN DFPT permittivity and Born charges with their ground state (8 atoms, 48 k-points): 5.6 min on 4 vCPUs (Intel Xeon 6975P-C).", "Our DFT code, r²SCAN DFPT Γ-point phonons with their ground state (8 atoms, 48 k-points): 58 min on 4 vCPUs (Intel Xeon 6975P-C).", "pydefect, finite-size charge corrections, 10 runs: 2 to 3 s each on 4 vCPUs, summing to 26 s.", "Our DFT code, HSE06 single point of the perfect supercell for the step to the valence-band top (48 atoms, 1 k-point): 52 s on 16 vCPUs (Intel Xeon).", "Our DFT code, HSE06 single point with band edges for the step to the valence-band top (8 atoms, 125 k-points): 72 s on 16 vCPUs (Intel Xeon).", "Its runs, timed or not, include those on the perfect crystal, and the semilocal search for the defect's structures."]}}